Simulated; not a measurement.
{"series": "The ions of HfCp2X, in the gas", "what_changes": "the ligand X", "about": "These values are gathered from the members' own records, and the series may have further members that aren't given here. A pair of members is compared in the methods that have both. The methods disagree on it if two put it in opposite orders, each by more than any stated margin, and it's otherwise too close to tell if one is within that margin. Signs are counted likewise. A percentage is null where the mean size is within the margin. Agreement between methods doesn't show that they're right.", "quantities": [{"quantity": "the vertical ionisation energy, in eV", "methods_and_checks": ["Single points in PySCF, in a triple-zeta basis with diffuse functions (quadruple zeta for CCSD(T)), on ωB97X-D3(BJ) structures, with a shared spin–orbit shift and, unless the value is vertical, zero-point energy. A member may never have been made. The check that follows covers only the members that are marked as within it. On 24 measured vertical ionisation energies of transition metals' compounds (d⁰ and d¹⁰ halides and oxides, metallocenes and two carbonyls), ωB97M-V is off by a mean of 0.22 eV (2.3%), which passes the limit of 5% that was set beforehand, as do its trends."], "members": [{"member": "HfCp2H (X = H)", "ωB97M-V": 5.7, "PBE0-D3(BJ)": 5.75, "r²SCAN-D4": 5.87, "B2GP-PLYP-D3(BJ)": 5.69}, {"member": "HfCp2Me (X = Me)", "ωB97M-V": 5.59, "PBE0-D3(BJ)": 5.63, "r²SCAN-D4": 5.74, "B2GP-PLYP-D3(BJ)": 5.58}, {"member": "HfCp2F (X = F)", "ωB97M-V": 5.83, "PBE0-D3(BJ)": 5.87, "r²SCAN-D4": 5.97, "B2GP-PLYP-D3(BJ)": 5.81}, {"member": "HfCp2Cl (X = Cl)", "ωB97M-V": 5.93, "PBE0-D3(BJ)": 5.95, "r²SCAN-D4": 6.05, "B2GP-PLYP-D3(BJ)": 5.89}, {"member": "HfCp2Br (X = Br)", "ωB97M-V": 5.93, "PBE0-D3(BJ)": 5.95, "r²SCAN-D4": 6.04, "B2GP-PLYP-D3(BJ)": 5.88}, {"member": "HfCp2(NH2) (X = NH2, amido)", "ωB97M-V": 5.29, "PBE0-D3(BJ)": 5.34, "r²SCAN-D4": 5.43, "B2GP-PLYP-D3(BJ)": 5.27}, {"member": "HfCp2(OH) (X = OH, hydroxo)", "ωB97M-V": 5.53, "PBE0-D3(BJ)": 5.57, "r²SCAN-D4": 5.67, "B2GP-PLYP-D3(BJ)": 5.51}, {"member": "HfCp2(OMe) (X = OMe, methoxo)", "ωB97M-V": 5.46, "PBE0-D3(BJ)": 5.5, "r²SCAN-D4": 5.59, "B2GP-PLYP-D3(BJ)": 5.42}], "agreement": {"margin": 0.05, "all methods": {"on_each_member's_sign": {"agree": 8, "disagree": 0}, "on_each_pair's_order": {"agree": 27, "disagree": 0, "too_close_to_tell": 1}}, "PBE0-D3(BJ) against ωB97M-V": {"on_each_member's_sign": {"agree": 8, "disagree": 0}, "on_each_pair's_order": {"agree": 27, "disagree": 0, "too_close_to_tell": 1}, "mean_difference": 0.0375, "mean_absolute_difference_as_percent_of_the_mean_size": 0.7, "mean_absolute_difference_in_changes_between_members_as_percent_of_their_mean_size": 4.6}, "r²SCAN-D4 against ωB97M-V": {"on_each_member's_sign": {"agree": 8, "disagree": 0}, "on_each_pair's_order": {"agree": 27, "disagree": 0, "too_close_to_tell": 1}, "mean_difference": 0.137, "mean_absolute_difference_as_percent_of_the_mean_size": 2.4, "mean_absolute_difference_in_changes_between_members_as_percent_of_their_mean_size": 7.7}, "B2GP-PLYP-D3(BJ) against ωB97M-V": {"on_each_member's_sign": {"agree": 8, "disagree": 0}, "on_each_pair's_order": {"agree": 27, "disagree": 0, "too_close_to_tell": 1}, "mean_difference": -0.0263, "mean_absolute_difference_as_percent_of_the_mean_size": 0.5, "mean_absolute_difference_in_changes_between_members_as_percent_of_their_mean_size": 6.3}}}, {"quantity": "the adiabatic ionisation energy, in eV", "methods_and_checks": ["Single points in PySCF, in a triple-zeta basis with diffuse functions (quadruple zeta for CCSD(T)), on ωB97X-D3(BJ) structures, with a shared spin–orbit shift and, unless the value is vertical, zero-point energy. A member may never have been made. Each ion has the lowest form that any start reached. Other isomers weren't searched for, and may lie lower. The check that follows covers only the members that are marked as within it. On 23 measured adiabatic ionisation energies of transition metals' compounds (small oxides, carbonyls, Cp compounds and three monofluorides), ωB97M-V is off by a mean of 0.22 eV (2.9%), which passes the limit of 5% that was set beforehand, as do its trends."], "members": [{"member": "HfCp2H (X = H)", "ωB97M-V": 5.65, "PBE0-D3(BJ)": 5.67, "r²SCAN-D4": 5.78, "B2GP-PLYP-D3(BJ)": 5.64}, {"member": "HfCp2Me (X = Me)", "ωB97M-V": 5.55, "PBE0-D3(BJ)": 5.59, "r²SCAN-D4": 5.69, "B2GP-PLYP-D3(BJ)": 5.56}, {"member": "HfCp2F (X = F)", "ωB97M-V": 5.78, "PBE0-D3(BJ)": 5.82, "r²SCAN-D4": 5.92, "B2GP-PLYP-D3(BJ)": 5.78}, {"member": "HfCp2Cl (X = Cl)", "ωB97M-V": 5.88, "PBE0-D3(BJ)": 5.9, "r²SCAN-D4": 6.0, "B2GP-PLYP-D3(BJ)": 5.86}, {"member": "HfCp2Br (X = Br)", "ωB97M-V": 5.9, "PBE0-D3(BJ)": 5.91, "r²SCAN-D4": 6.0, "B2GP-PLYP-D3(BJ)": 5.86}, {"member": "HfCp2(NH2) (X = NH2, amido)", "ωB97M-V": 5.27, "PBE0-D3(BJ)": 5.3, "r²SCAN-D4": 5.4, "B2GP-PLYP-D3(BJ)": 5.26}, {"member": "HfCp2(OH) (X = OH, hydroxo)", "ωB97M-V": 5.46, "PBE0-D3(BJ)": 5.51, "r²SCAN-D4": 5.61, "B2GP-PLYP-D3(BJ)": 5.46}, {"member": "HfCp2(OMe) (X = OMe, methoxo)", "ωB97M-V": 5.39, "PBE0-D3(BJ)": 5.42, "r²SCAN-D4": 5.52, "B2GP-PLYP-D3(BJ)": 5.36}], "agreement": {"margin": 0.05, "all methods": {"on_each_member's_sign": {"agree": 8, "disagree": 0}, "on_each_pair's_order": {"agree": 27, "disagree": 0, "too_close_to_tell": 1}}, "PBE0-D3(BJ) against ωB97M-V": {"on_each_member's_sign": {"agree": 8, "disagree": 0}, "on_each_pair's_order": {"agree": 27, "disagree": 0, "too_close_to_tell": 1}, "mean_difference": 0.03, "mean_absolute_difference_as_percent_of_the_mean_size": 0.5, "mean_absolute_difference_in_changes_between_members_as_percent_of_their_mean_size": 5.6}, "r²SCAN-D4 against ωB97M-V": {"on_each_member's_sign": {"agree": 8, "disagree": 0}, "on_each_pair's_order": {"agree": 27, "disagree": 0, "too_close_to_tell": 1}, "mean_difference": 0.13, "mean_absolute_difference_as_percent_of_the_mean_size": 2.3, "mean_absolute_difference_in_changes_between_members_as_percent_of_their_mean_size": 6.1}, "B2GP-PLYP-D3(BJ) against ωB97M-V": {"on_each_member's_sign": {"agree": 8, "disagree": 0}, "on_each_pair's_order": {"agree": 27, "disagree": 0, "too_close_to_tell": 1}, "mean_difference": -0.0125, "mean_absolute_difference_as_percent_of_the_mean_size": 0.3, "mean_absolute_difference_in_changes_between_members_as_percent_of_their_mean_size": 7.1}}}, {"quantity": "the adiabatic electron affinity, in eV", "methods_and_checks": ["Single points in PySCF, in a triple-zeta basis with diffuse functions (quadruple zeta for CCSD(T)), on ωB97X-D3(BJ) structures, with a shared spin–orbit shift and, unless the value is vertical, zero-point energy. A member may never have been made. Each ion has the lowest form that any start reached. Other isomers weren't searched for, and may lie lower. The check that follows covers only the members that are marked as within it. On 36 measured adiabatic electron affinities of transition metals' compounds (mostly oxides and carbonyls, with only two halides), ωB97M-V is off by a mean of 0.20 eV (9.8%), which passes the limit of 12% that was set beforehand, as do its trends."], "members": [{"member": "HfCp2H (X = H)", "note": "The methods disagree on the spin of HfCp2H⁻: the singlet is lower in B2GP-PLYP-D3(BJ), by up to 0.05 eV. The relaxed HfCp2H⁻ is taken as the triplet in every method. HfCp2H⁻ holds its electron so weakly that more diffuse functions might bind it markedly more.", "ωB97M-V": 0.1, "PBE0-D3(BJ)": 0.25, "r²SCAN-D4": 0.32, "B2GP-PLYP-D3(BJ)": 0.15}, {"member": "HfCp2Me (X = Me)", "note": "HfCp2Me⁻ holds its electron so weakly that more diffuse functions might bind it markedly more.", "ωB97M-V": 0.09, "PBE0-D3(BJ)": 0.12, "r²SCAN-D4": 0.16, "B2GP-PLYP-D3(BJ)": 0.22}, {"member": "HfCp2F (X = F)", "ωB97M-V": 0.12, "PBE0-D3(BJ)": 0.15, "r²SCAN-D4": 0.17, "B2GP-PLYP-D3(BJ)": 0.24}, {"member": "HfCp2Cl (X = Cl)", "ωB97M-V": 0.38, "PBE0-D3(BJ)": 0.39, "r²SCAN-D4": 0.44, "B2GP-PLYP-D3(BJ)": 0.48}, {"member": "HfCp2Br (X = Br)", "ωB97M-V": 0.46, "PBE0-D3(BJ)": 0.47, "r²SCAN-D4": 0.51, "B2GP-PLYP-D3(BJ)": 0.55}, {"member": "HfCp2(NH2) (X = NH2, amido)", "note": "The lowest form found of HfCp2(NH2)⁻ doesn't hold its electron in ωB97M-V."}, {"member": "HfCp2(OH) (X = OH, hydroxo)", "note": "In ωB97M-V the anion lies above the neutral and a free electron, so it's at best metastable. HfCp2(OH)⁻ holds its electron so weakly that more diffuse functions might bind it markedly more.", "ωB97M-V": -0.05, "PBE0-D3(BJ)": -0.02, "r²SCAN-D4": 0.02, "B2GP-PLYP-D3(BJ)": 0.08}, {"member": "HfCp2(OMe) (X = OMe, methoxo)", "note": "In ωB97M-V the anion lies above the neutral and a free electron, so it's at best metastable. HfCp2(OMe)⁻ holds its electron so weakly that more diffuse functions might bind it markedly more.", "ωB97M-V": -0.05, "PBE0-D3(BJ)": -0.02, "r²SCAN-D4": 0.03, "B2GP-PLYP-D3(BJ)": 0.08}], "agreement": {"margin": 0.05, "all methods": {"on_each_member's_sign": {"agree": 5, "disagree": 0, "too_close_to_tell": 2}, "on_each_pair's_order": {"agree": 17, "disagree": 2, "too_close_to_tell": 2}}, "PBE0-D3(BJ) against ωB97M-V": {"on_each_member's_sign": {"agree": 5, "disagree": 0, "too_close_to_tell": 2}, "on_each_pair's_order": {"agree": 17, "disagree": 0, "too_close_to_tell": 4}, "mean_difference": 0.0414, "mean_absolute_difference_as_percent_of_the_mean_size": 23.2, "mean_absolute_difference_in_changes_between_members_as_percent_of_their_mean_size": 19.0}, "r²SCAN-D4 against ωB97M-V": {"on_each_member's_sign": {"agree": 5, "disagree": 0, "too_close_to_tell": 2}, "on_each_pair's_order": {"agree": 17, "disagree": 0, "too_close_to_tell": 4}, "mean_difference": 0.0857, "mean_absolute_difference_as_percent_of_the_mean_size": 48.0, "mean_absolute_difference_in_changes_between_members_as_percent_of_their_mean_size": 24.0}, "B2GP-PLYP-D3(BJ) against ωB97M-V": {"on_each_member's_sign": {"agree": 5, "disagree": 0, "too_close_to_tell": 2}, "on_each_pair's_order": {"agree": 17, "disagree": 0, "too_close_to_tell": 4}, "mean_difference": 0.107, "mean_absolute_difference_as_percent_of_the_mean_size": 60.0, "mean_absolute_difference_in_changes_between_members_as_percent_of_their_mean_size": 14.5}}}, {"quantity": "the peak of the total cross section for ionisation by electrons, in Å²", "methods_and_checks": ["The binary-encounter-Bethe (BEB) model, on PySCF's Hartree–Fock orbitals with its threshold moved to DFT's ionisation energy, or on G₀W₀'s levels from ωB97X-D3(BJ). Both have core potentials beyond Ne. On 1 measured peak cross section of a transition metal's compound, BEB on Hartree–Fock's levels is off by 0.30 Å² (2.0%), but that is too few to judge."], "members": [{"member": "HfCp2H (X = H)", "BEB on Hartree–Fock's levels": 26.9, "BEB on G₀W₀'s levels": 30.4}, {"member": "HfCp2Me (X = Me)", "BEB on Hartree–Fock's levels": 29.7, "BEB on G₀W₀'s levels": 33.8}, {"member": "HfCp2F (X = F)", "BEB on Hartree–Fock's levels": 26.3, "BEB on G₀W₀'s levels": 30.1}, {"member": "HfCp2Cl (X = Cl)", "BEB on Hartree–Fock's levels": 29.0, "BEB on G₀W₀'s levels": 33.1}, {"member": "HfCp2Br (X = Br)", "BEB on Hartree–Fock's levels": 30.0, "BEB on G₀W₀'s levels": 34.0}, {"member": "HfCp2(NH2) (X = NH2, amido)", "BEB on Hartree–Fock's levels": 29.4, "BEB on G₀W₀'s levels": 33.6}, {"member": "HfCp2(OH) (X = OH, hydroxo)", "BEB on Hartree–Fock's levels": 28.1, "BEB on G₀W₀'s levels": 32.1}, {"member": "HfCp2(OMe) (X = OMe, methoxo)", "BEB on Hartree–Fock's levels": 30.7, "BEB on G₀W₀'s levels": 35.2}], "agreement": {"BEB on G₀W₀'s levels against BEB on Hartree–Fock's levels": {"on_each_member's_sign": {"agree": 8, "disagree": 0}, "on_each_pair's_order": {"agree": 28, "disagree": 0}, "mean_difference": 4.03, "mean_absolute_difference_as_percent_of_the_mean_size": 14.0, "mean_absolute_difference_in_changes_between_members_as_percent_of_their_mean_size": 18.3}}}, {"quantity": "the mean static electronic polarisability, in Å³", "methods_and_checks": ["ωB97M-V without its VV10 term, in PySCF, with all electrons in x2c-TZVPPall and diffuse functions. The polarisability is the electronic part alone, from the dipole in small static fields. The check that follows covers only the members that are marked as within it. On 16 measured polarisabilities (of hydrides, halides, three metallocenes and OsO4), ωB97M-V is off by a mean of 0.31 Å³ (3.6%), which passes the limit of 6% that was set beforehand, as do its trends."], "members": [{"member": "HfCp2H (X = H)", "ωB97M-V": 21.5}, {"member": "HfCp2Me (X = Me)", "ωB97M-V": 23.1}, {"member": "HfCp2F (X = F)", "ωB97M-V": 20.7}, {"member": "HfCp2Cl (X = Cl)", "ωB97M-V": 22.7}, {"member": "HfCp2Br (X = Br)", "ωB97M-V": 23.8}, {"member": "HfCp2(NH2) (X = NH2, amido)", "ωB97M-V": 22.4}, {"member": "HfCp2(OH) (X = OH, hydroxo)", "ωB97M-V": 21.5}, {"member": "HfCp2(OMe) (X = OMe, methoxo)", "ωB97M-V": 23.7}]}]}